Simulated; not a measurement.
{"formula": "Ag4AuZn2", "space_group": "Pbam", "property": "optical response and colour of a metal", "method": {"name": "r²SCAN", "program": "dft", "known_error": "In our tests on 21 metals, its reflectance near 633 nm missed the measured one by 4 percentage points in the median, but by 19 to 28 in copper, TiN and AuAl₂, and in an earlier test by 38 in VN."}, "notes": ["The spectrum is that of independent particles, without local fields or spin–orbit coupling. The free electrons' damping isn't calculated, but taken as 0.1 eV. The transitions between bands are smeared by 0.1 eV, and their lifetimes, which would smooth peaks and dips, are left out.", "A reflectance is a flat surface's at normal incidence, and the colour is that of its mirror reflection in daylight. They and ε are means over polarisations. The film is free-standing and has that mean ε, and the sunlight is AM1.5G. The sphere is far smaller than the wavelength, and a value for a range is a mean over photon energy.", "r²SCAN puts the filled d bands of Ag too high, so any transitions from them begin too low, in a true metal by some tenths of an eV.", "The lowest plasmon is taken as the first energy at which ε₁ rises through zero with an ε₂ under 2, or under 5 if that zero is sharp."], "caution": "The crystal's structure or ground state is in some doubt; see the notes after the results.", "values": {"unscreened_plasma_energy_of_free_electrons_eV": 6.97, "least_unscreened_plasma_energy_over_polarisations_eV": 6.27, "polarisation_of_plasmon_and_onset": "along c", "lowest_plasmon_eV": null, "interband_onset_eV": null, "reflectance_percent": {"450 nm": 71, "550 nm": 78, "633 nm": 82, "650 nm": 82}, "permittivity_at_633_nm": {"ε1": -21, "ε2": 13}, "interband_ε2": {"0.5 eV": 103, "0.75 eV": 30, "1 eV": 18, "1.25 eV": 16, "1.5 eV": 23, "2 eV": 11, "3 eV": 5.7, "5 eV": 3.4}, "plasmonic_quality_−ε1/ε2_at_633_nm": 1.7, "colour_CIELAB": {"L*": 91, "a*": 1, "b*": 6, "C*": 6}, "sunlight_absorbed_by_an_opaque_piece_percent": 20, "daylight_through_a_10_nm_film_percent": 31, "width_of_hyperbolic_range_eV": 0.0, "absorption_of_a_small_sphere_in_water_um2_per_um3": {"400 to 700 nm": 19, "700 to 1350 nm": 2.9}, "mean_interband_ε2_from_800_to_2500_nm": 29}, "structure": {"cell": {"a": 5.36, "b": 10.332, "c": 4.265}, "sites": [["Ag", "4g", 0.0247, 0.3586, 0], ["Ag", "4h", 0.1335, 0.8037, 0.5], ["Au", "2a", 0, 0, 0], ["Zn", "4h", 0.2219, 0.5489, 0.5]], "relaxed_in": "r²SCAN", "starting_structure": "a calculated one from the Alexandria database"}, "ground_state": {"method": "r²SCAN", "program": "dft", "energy_above_hull_meV_per_atom": 71, "magnetic_order": "none"}, "notes_on_the_results": {"notes": ["The free electrons' plasma energy is 6.97 eV (7.1 along a, 6.3 along b and 7.5 along c). The plasmon is given for light polarised along c, where the crystal conducts best. That polarisation's ε₁ first rises through zero at 7.05 eV, but with an ε₂ of 2.6 that is too damped to count as a plasmon. With such a loss a zero counts only if its width is under a fifth of its energy, and this one's width is more than that energy. That polarisation has no plasmon up to 22 eV.", "Up to 8 eV, the mean ε₂ of the transitions between bands has a local peak of 24 at 1.6 eV. For light polarised along c, the ε₂ of the transitions between bands is already over 1 at 0.3 eV, the lowest energy that is looked at, so no onset is given.", "At 633 nm, by axis, ε is −20 + 7.8i along a, −19 + 19i along b and −24 + 11i along c. Depending on the polarisation, it reflects 86% along a, 75% along b and 86% along c, a contrast of 10 points by the unrounded values.", "The absorption of a small sphere of it in water has no strong, clear peak between 0.5 and 5 eV, but rises to 109 μm² per μm³ by 5 eV. The sphere's plasmon needs ε₁ near −3.5 and a small ε₂.", "From 7.06 eV to 7.42 eV, ε₁ is negative for one polarisation and positive for another, and that is the widest of several such stretches. But to count as hyperbolic it has to be larger in size than ε₂ in both, and no such range is 0.05 eV wide. Within that stretch it comes nearest at 7.24 eV, where ε is −0.14 + 2.5i along a, 0.01 + 2.4i along b and 0.14 + 2.5i along c.", "The remaining notes are on the crystal's structure and ground state.", "The crystal's relaxation moved far from the starting structure.", "The crystal's relaxation began in space group P2_1/c with 14 atoms in the primitive cell, and ended within 0.03 Å of the higher symmetry of space group Pbam."]}, "run_times": {"this_property": ["r²SCAN single point with independent-particle optics (14 atoms, 252 k-points, 126-point k-mesh for the optics, 193 bands, k·p interpolation between the k-points): 4.3 min on 4 vCPUs (Intel Xeon)."]}}